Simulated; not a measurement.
{"formula": "PbWO4", "space_group": "I4_1/a", "property": "relaxed structure and ground state", "method": {"name": "PBE+U (U = 6.2 eV on W)", "program": "dft", "in_general": "The crystal is relaxed with density functional theory in a plane-wave PAW code, using PBE+U, with spin. That is PBE, a GGA functional, with Dudarev's U of 2.4 eV on V, 2.8 eV on Cr, 3.9 eV on Mn, 3.5 eV on Fe, 3.32 eV on Co, 6.2 eV on Ni, 4.38 eV on Mo and 6.2 eV on W. DFT starts from a learned potential's guess (PET-MAD or PET-OMat) where that lies near the starting structure, and from the starting structure too where the guess goes far. A few collinear magnetic orders are tried wherever a moment survives, and the relaxation keeps the starting symmetry unless such an order, or an order of the orbitals, lowers it. All this is at 0 K, for perfectly ordered crystals, without zero-point energy, spin–orbit coupling or long-range dispersion forces. Each U acts on the metal's d orbitals, made orthogonal to its neighbours' orbitals. The values are those that Wang et al. use (2021, Sci. Rep. 11, 15496), but we refitted V's, Cr's and Fe's to measured enthalpies, since theirs act on other orbitals and are too strong on these. With a U the d electrons can settle in several states, so the DFT code searches for the lowest within the cell. Where its orbitals have less symmetry than the crystal, the atoms are free to follow.", "caveats": ["Spin–orbit coupling, which is left out, may narrow this gap. In our tests on 186 insulators with lead, pooled over methods from PBE and r²SCAN to hybrids and G₀W₀, it took 0.3 eV off the gap in the median, and up to 1.4.", "The reference energies of O₂, F₂, Cl₂ and each metal with a U, and most values of U, were fitted to measured formation enthalpies, which may have included this crystal's."]}, "values": {"volume_Å3_per_atom": 15.69, "density_g_per_cm3": 8.03, "formation_energy_eV_per_atom": -2.042, "band_gap_eV": 3.52, "least_direct_gap_eV": 3.59, "magnetic_order": "none"}, "structure": {"origin_choice": 2, "cell": {"a": 5.547, "c": 12.235}, "sites": [["Pb", "4a", 0, 0.25, 0.125], ["W", "4b", 0, 0.25, 0.625], ["O", "16f", 0.1399, 0.018, 0.7064]], "relaxed_in": "PBE+U (U = 6.2 eV on W)", "starting_structure": "a measured one from the Crystallography Open Database", "before_relaxation": {"space_group": "I4_1/a", "origin_choice": 2, "cell": {"a": 5.432, "c": 12.048}, "sites": [["Pb", "4a", 0, 0.25, 0.125], ["W", "4b", 0, 0.25, 0.625], ["O", "16f", 0.1416, 0.0158, 0.7092]]}}, "measured": ["Measured at 290 K: a = 5.432 Å and c = 12.048 Å (Chipaux et al., Journal of Alloys and Compounds, 2001; COD 9009813). The relaxed volume is 5.9% larger. In the measured cell, the relaxed fractional coordinates put every atom within 0.04 Å of its measured place."], "notes_on_the_results": {"notes": ["Relaxed PbWO₄: space group I4_1/a, 12 atoms in the primitive cell, 15.69 Å³ per atom, 8.03 g/cm³", "Neighbours: Pb has 8 O (4 at 2.66 and 4 at 2.68 Å) [PbO₈ triangular dodecahedron]. W has 4 O at 1.80 Å [WO₄ tetrahedron]. O has 1 W at 1.80 Å and 2 Pb at 2.66 and 2.68 Å. The shortest Pb–W distance is 3.92 Å.", "Formation energy: −2.042 eV per atom, from fcc Pb (space group Fm-3m), W's fitted energy and O₂'s fitted energy.", "Magnetism: no moments survive from a start with parallel spins.", "Occupations of the d shells' natural orbitals, out of 1 for each spin, with U = 6.2 eV on W: W, 0.38, 0.37 × 3, 0.35 in both spins.", "Band gap (PBE+U): 3.52 eV, indirect, from a point near k = (0.35, 0.37, 0) to a point near k = (0.47, 0.01, 0). The least direct gap is 3.59 eV, at a point near k = (0.46, 0.02, 0). Spin–orbit coupling, which is left out, may narrow this gap. In our tests on 186 insulators with lead, pooled over methods from PBE and r²SCAN to hybrids and G₀W₀, it took 0.3 eV off the gap in the median, and up to 1.4. Here k is in the reciprocal axes of the conventional cell."]}, "run_times": {"this_calculation": ["PBE+U single point (12 atoms, 75 k-points, spin-polarised): 7 s on 4 vCPUs (Intel Xeon).", "PBE+U relaxation (12 atoms, 75 k-points, 10 steps): 27 s on 4 vCPUs (Intel Xeon).", "PBE+U relaxation (12 atoms, 200 k-points, 2 steps): 8 s on 16 vCPUs (Intel Xeon).", "PBE+U single point with band energies, 2 runs (12 atoms, 200 k-points): 7 s (bands at 21 k-points) and 10 s (bands at 51 k-points) on 4 vCPUs (Intel Xeon).", "Together these used 5.5 vCPU-minutes."]}}